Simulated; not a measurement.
{"formula": "Cs2CdSn3Se8", "space_group": "P2_12_12_1", "property": "point defect", "of": {"defect": "Ba on Cs's site", "site": ["Cs", "4a", 0.2442, 0.1844, 0.1565]}, "method": {"name": "HSE06 supercell at one k-point, with the atoms held where r²SCAN+rVV10 left them after a search in PBEsol, and corrected for its size", "program": "VASP 6.6.1, with our DFT code for the band gap and the permittivities, and pydefect 0.10.1 for the correction"}, "notes": ["Only the nearest neighbours are listed, so longer bonds may be left out.", "A shallow level's depth isn't the hybrid's own, since the model takes its mass and permittivity from the study in r²SCAN.", "The remaining notes are on the crystal's structure and ground state.", "The gap in r²SCAN+rVV10 is typically 20 to 30% too narrow, by our tests."], "caution": "Some of these results are doubtful; see the notes after them.", "structure": {"cell": {"a": 7.962, "b": 12.67, "c": 18.559}, "sites": [["Cs", "4a", 0.2442, 0.1844, 0.1565], ["Cs", "4a", 0.249, 0.8787, 0.0499], ["Cd", "4a", 0.0169, 0.9978, 0.3461], ["Sn", "4a", 0.0077, 0.479, 0.6535], ["Sn", "4a", 0.2341, 0.4258, 0.9847], ["Sn", "4a", 0.2393, 0.4433, 0.3231], ["Se", "4a", 0.0088, 0.1163, 0.9499], ["Se", "4a", 0.0151, 0.107, 0.7376], ["Se", "4a", 0.0253, 0.8751, 0.2298], ["Se", "4a", 0.0337, 0.8682, 0.4587], ["Se", "4a", 0.2358, 0.6323, 0.1588], ["Se", "4a", 0.2352, 0.6239, 0.9542], ["Se", "4a", 0.2411, 0.8596, 0.8506], ["Se", "4a", 0.2411, 0.6418, 0.3546]], "relaxed_in": "r²SCAN+rVV10", "starting_structure": "a measured one from the Crystallography Open Database"}, "values": {"host_band_gap_eV": 2.02, "stable_charges": [1, 0], "further_charges_may_be_stable": true, "transition_levels": [{"charges": "+1/0", "above_valence_band_eV": 1.98, "below_conduction_band_eV": 0.04, "kind": "shallow donor"}]}, "ground_state": {"method": "r²SCAN+rVV10", "program": "our DFT code", "energy_above_hull_meV_per_atom": 0, "magnetic_order": "none"}, "notes_on_the_results": {"notes": ["Charges from +1 to −1 were calculated, in a supercell of 112 atoms whose images lie 15.0 Å apart. There, at one mean-value k-point, away from Γ, VASP relaxed eleven defect structures with PBEsol, and then, with r²SCAN+rVV10, the best at each charge that the defect held. A relaxation stops, often at its first step in the second functional, once it is predicted to gain under 4 meV more in the first or 8 meV in the second, and that gain is counted. One that runs out of steps may have up to 50 meV left. The size correction (after Kumagai and Oba) uses a static permittivity taken as 7.8 to 11.7 by axis. In our DFT code's perturbation theory with r²SCAN a polar vibration is too near zero in frequency to fix the permittivity, and that vibration is taken as real and very soft. Of two sites it is on the one that is lowest at a charge of +1, by 0.20 eV in PBEsol. Its other charges were started only there, and on another site its levels may differ.", "VASP then ran HSE06 on two of the defect's structures and on the perfect cell, with the atoms held. Those are the states that were stable in r²SCAN or might become so, and the hybrid hasn't tested any other charge. The valence-band top is the perfect cell's highest level, moved by r²SCAN's step from its k-point to the true top, and the gap of 2.0 eV is HSE06's by our DFT code. These values leave out spin–orbit coupling, which narrows the ground state's gap by 0.08 eV.", "As the Fermi level rises through the gap, the defect's charge goes from +1 to 0. (+1/0) is shallow: no deeper state of its electron was found, and a hydrogen-like model with a calculated band mass of 0.25 free-electron masses binds it by roughly 0.04 eV. No negative state was found to be stable in the gap (but no starting structure put a second electron into the first one's distortion).", "Counting from the valence-band top, the study from r²SCAN+rVV10's energies, in the same gap, has (+1/0) at 1.87 eV. That study's energy at a charge of 0 isn't plain r²SCAN's, whose self-interaction tends to spread a carrier. The trapped electron's energy is taken from its orbital, as calculated in the same structure without that carrier. Not all of that study's levels are settled.", "At a charge of +1, it has 9 Se at 3.40 to 4.55 Å and 1 Sn at 4.28 Å, where Cs had 10 Se at 3.65 to 4.42 Å, 1 Cs at 4.35 Å and 1 Sn at 4.42 Å (of which 1 Cs is now 4.81 Å away and 1 Se is now 4.74 Å away), and lies 0.4 Å off the site.", "At a charge of −1 the extra electrons spread widely from each of the search's usual starting structures that settled in PBEsol, whose conduction band lies too low. So four distorted starting structures were relaxed again at a k-point where that band lies 0.25 eV higher. None gave a settled structure with those electrons localised in the gap. A DX centre isn't ruled out."], "on_the_method": {"known_error": "Twenty donors' levels were 0.13 eV from measured ones on average, but the eight deeper than 0.1 eV were 0.3 off and the worst 1.2."}}, "run_times": {"this_property": ["Our DFT code, r²SCAN single point, 2 runs (56 atoms): 22 s (6 k-points) and 2.6 min (24 k-points) on 16 vCPUs.", "Our DFT code, r²SCAN single point with band energies, 3 runs (56 atoms, 6 k-points): from 2.4 min (bands at 27 k-points) to 6.4 min (bands at 14 k-points) on 16 vCPUs (Intel Xeon), summing to 13 min.", "Our DFT code, HSE06 single point with band energies (56 atoms, 4 k-points, bands at 1 k-point): 24 min on 32 vCPUs (Intel Xeon).", "Our DFT code, r²SCAN single point with band energies (56 atoms, 18 k-points, bands at 4 k-points): 55 s on 16 vCPUs (AMD EPYC).", "Our DFT code, r²SCAN DFPT Γ-point phonons, permittivity and Born charges with their ground state (56 atoms, 12 k-points, 24-point k-mesh for the density and further k-points of its own for the field's response): 31 min on 16 vCPUs (AMD EPYC).", "pydefect, finite-size charge corrections, 20 runs: 2 to 4 s each on 4 vCPUs, summing to 57 s.", "Its runs, timed or not, include those on the perfect crystal, and the semilocal search for the defect's structures."]}}